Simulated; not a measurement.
{"formula": "SrMnF4", "space_group": "Cmc2_1", "property": "magnetocrystalline anisotropy and orbital moments", "method": {"name": "r²SCAN with spin–orbit coupling, in the projected form, by second variation, without the spins' canting", "program": "dft", "known_error": "On insulators with first-row d³ or high-spin d⁵ ions in our tests, it missed the measured anisotropy by up to 0.35 meV per magnetic atom. On eight of those in the DFT code, second variation missed by up to 0.13 meV, which was half of that crystal's measured value, and gave the wrong sign for one with a tiny anisotropy. r²SCAN has no unique form for spins that can tilt. On 60 random magnets with small cells, in the DFT code but with older PAW data and coarser k-meshes, the spin–orbit part in its multicollinear form, which we trust less, differed from the projected form's by a median of 21%, and had the other sign for 6."}, "notes": ["The anisotropy is for 0 K, and includes the dipolar energy. We haven't tested the orbital moments against measurements.", "An element's sites are numbered as they come in the structure.", "The remaining notes are on the crystal's structure and ground state.", "In our tests on five chlorides and bromides, the gap in r²SCAN with a U was up to 1.5 eV too narrow. We have tested no fluoride, whose gap may be several eV too narrow.", "r²SCAN+U can choose the wrong magnetic order, or give one to a crystal that really has none."], "caution": "The crystal's structure or ground state is in some doubt; see the notes after the results.", "structure": {"cell": {"a": 4.103, "b": 15.217, "c": 5.642}, "sites": [["Sr", "4a", 0, 0.1703, 0], ["Mn", "4a", 0, 0.4166, 0.054], ["F", "4a", 0, 0.0932, 0.5908], ["F", "4a", 0, 0.296, 0.2643], ["F", "4a", 0, 0.3269, 0.7721], ["F", "4a", 0, 0.4568, 0.4256]], "relaxed_in": "r²SCAN+U (U = 1.7 eV on Mn)", "starting_structure": "a guess, made by putting other elements into a known structure and scaling its cell"}, "values": {"anisotropy_constant_MJ_per_m3": 0.0048, "anisotropy_energy_meV_per_magnetic_atom": 0.0026, "easy_axis": "[1 −0.30 0]", "hard_axis": "[1 0.24 0]", "direction_is_clear_of_the_known_error": false, "orbital_moments_μB": {"spins along [1 −0.30 0]": {"Mn": 0.002}, "spins along c": {"Mn": 0.002}}}, "ground_state": {"method": "r²SCAN+U", "program": "dft", "energy_above_hull_meV_per_atom": 39, "magnetic_order": "antiferromagnetic"}, "notes_on_the_results": {"notes": ["In the calculated order, spins are opposed in all of the Mn–Mn pairs at 3.80 Å and in all at 4.10 Å. The real crystal's pattern can be another.", "Spin–orbit coupling is added to the collinear state by second variation. In r²SCAN the spin moments within atomic spheres are Mn ±4.17, F3 ±0.04 μB. This calculation leaves out the U, so its moments and gap differ from the ground state's. Without spin–orbit coupling, and on a rough k-mesh, the gap is about 3.1 eV.", "The easiest direction comes out as [1 −0.30 0]. Spins along c cost 0.0026 meV per magnetic atom more, and along [1 0.24 0], the hardest, 0.0074. The barrier between the first two is K = 0.0048 MJ/m³. K is less than semilocal functionals usually miss by in an insulator, so which direction is easier isn't settled. The order has less symmetry than the crystal, and this is for the domain whose spins are reversed by the shortest step along [1 −1 0] and kept by that along [110].", "In meV per magnetic atom, the energy along c less that along [1 −0.30 0] is made of +0.0055 from spin–orbit coupling in second variation and −0.0029 from the dipolar fields between the atoms (without a sample's shape). Half the change in each element's spin–orbit energy is Sr −0.0003, Mn +0.0102, F −0.0039. That splits what two elements cause together equally between them, and would add up to the first part if second order were exact.", "Orbital moments are means over a site's atoms, projected on orthogonalised (Löwdin) atomic orbitals, in second variation, and positive where parallel to the atom's spin.", "The dipolar part is summed over the spin density of the run without spin–orbit coupling. It leaves out each atom's field on itself, taking an atom to be all the points that lie nearest to it. With touching spheres as the atoms, it would be −0.0102 meV per magnetic atom, in place of −0.0029.", "In its projected form, r²SCAN sees the spin density only along the direction that is being tested, so a tilt of the spins away from that direction has no exchange field. Symmetry lets the spins cant when they lie along some of these directions. The projected form leaves out the energy of that canting, which can exceed the whole anisotropy, and reverse its sign. Second variation in the multicollinear form, which includes canting but can also give an ion a false anisotropy, above all one of spin ½, would make the whole energy along c less that along [1 −0.30 0] +0.0116 meV per magnetic atom, in place of +0.0026, and [1 −0.09 0] the easiest direction.", "The finest k-mesh has 192 points, with a smearing of 0.05 eV. The directions are compared by their free energies at that smearing. The PAW data and the cutoff, of 627 eV, are the defaults of the DFT code.", "The remaining notes are on the crystal's structure and ground state.", "Another structure of this formula, one from Alexandria in space group I4_1/a, lies 9 meV per atom below the crystal."]}, "run_times": {"this_property": ["r²SCAN single point (24 atoms, 24 k-points, spin-polarised): 22 s on 4 vCPUs (Intel Xeon).", "NumPy and SciPy, dipolar sum over the spin density: 18 s on 4 vCPUs (Intel Xeon).", "r²SCAN single point with force-theorem magnetic anisotropy, continued from the converged state, 3 runs (24 atoms, 24 k-points, spin-polarised): from 99 s to 8.0 min (192-point k-mesh for the non-self-consistent bands) on 4 vCPUs (Intel Xeon), summing to 16 min.", "Together these used 66 vCPU-minutes."]}}